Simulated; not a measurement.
{"formula": "BaPbTeO6", "space_group": "P312", "property": "electric field gradients and quadrupole couplings", "method": {"name": "r²SCAN", "program": "dft", "known_error": "In our tests on 74 crystals, 83 quadrupole couplings of various elements lay typically 10% from the measured ones, and within 25% four times in five, though small ones can be far off."}, "notes": ["The gradients are for atoms at rest. Vzz is the tensor's principal value of largest size. A coupling is the size of eQVzz/h, for the isotope's tabulated quadrupole moment Q (Stone, IAEA, INDC(NDS)-0833, 2021).", "Spin–orbit coupling is left out, which can move the gradients at and beside Pb and Te. In our tests it moved some heavy elements' by next to nothing, and Bi's in Bi₂Se₃ by over half.", "We haven't compared a gradient at Pb with measurement, so the known error doesn't cover it.", "The remaining notes are on the crystal's structure and ground state.", "The gap in r²SCAN is typically 20 to 30% too narrow, by our tests."], "caution": "Some of these results are doubtful; see the notes after them.", "structure": {"cell": {"a": 5.497, "c": 5.728}, "sites": [["Ba", "1a", 0, 0, 0], ["Pb", "1d", "1/3", "2/3", 0.5], ["Te", "1f", "2/3", "1/3", 0.5], ["O", "6l", 0.3952, 0.0318, 0.6971]], "relaxed_in": "r²SCAN", "starting_structure": "a calculated one, made by putting other elements into a structure from the Materials Project or the Crystallography Open Database and relaxing it with the learned potential PET-OMat"}, "values": {"sites": {"Ba": {"Vzz_1e21_V_per_m2": -8.8, "asymmetry": 0.0, "isotope": "137Ba", "quadrupole_coupling_size_MHz": 50.2, "highest_NQR_line_MHz": 25.1}, "Pb": {"Vzz_1e21_V_per_m2": 15.0, "asymmetry": 0.0}, "Te": {"Vzz_1e21_V_per_m2": 1.74, "asymmetry": 0.0}, "O": {"Vzz_1e21_V_per_m2": 10.3, "asymmetry": 0.88, "Vzz_axis": "at 20° to its shortest bond (to Te)", "isotope": "17O", "quadrupole_coupling_size_MHz": 6.38, "highest_NQR_line_MHz": 1.72}}}, "ground_state": {"method": "r²SCAN", "program": "dft", "energy_above_hull_meV_per_atom": 0, "magnetic_order": "none"}, "notes_on_the_results": {"notes": ["By Löwdin's projections, O's p orbital along the axis of Vzz holds 1.49 electrons, and the two across it 1.76 each on average. These counts move charge from anions to cations, so they compare only between sites with like neighbours, and to about 0.03 electron. In our tests such counts followed large changes of a gradient, but not always those of about 10%.", "Where the asymmetry is near 1, Vzz's sign and axis say little."]}, "run_times": {"this_property": ["r²SCAN single point with electric field gradients (9 atoms, 7×7×7 k-mesh): 15 s on 4 vCPUs (Intel Xeon).", "r²SCAN single point (9 atoms, 7×7×7 k-mesh): 8 s on 4 vCPUs (AMD EPYC).", "Together these used 92 vCPU-seconds."]}}